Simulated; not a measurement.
{"formula": "La3InO3", "space_group": "C2/m", "property": "surface energy and work function", "of": {"face": "(0 1 0)", "termination": "La3InO3, with La3InO3 at 2.01 Å beneath it as cut"}, "method": {"name": "r²SCAN on a slab", "program": "dft", "known_error": "In our r²SCAN tests, work functions were 0.2 eV too low on average and up to 0.7 (37 faces of 16 crystals), and five elements' mean surface energies within 21% of measurement; compounds' are untested."}, "notes": ["The surface stress is rough: in our test on one face of a metal, it went from 0.8 to 1.9 N/m with the mesh and the thickness.", "The slab is bare and stoichiometric. A learned potential (PET-OMat) chose its cut and starting positions, from which r²SCAN relaxed it. A reconstruction may have been missed, and no other thickness was tried."], "values": {"surface_energy_J_per_m2": 0.89, "work_function_eV": 2.15, "tensile_surface_stress_averaged_over_directions_N_per_m": -0.1, "outer_atoms_move_out_from_slab_middle_A": {"La": -0.07, "In": -0.57, "O": {"least": -0.25, "greatest": 0.08}}}, "structure": {"cell": {"a": 14.903, "b": 4.02, "c": 12.625, "beta": 122.76}, "sites": [["La", "4i", 0.1257, 0, 0.3953], ["La", "4i", 0.1254, 0, 0.9328], ["La", "4i", 0.3467, 0, 0.3012], ["In", "4i", 0.4038, 0, 0.852], ["O", "4i", 0.0617, 0, 0.6829], ["O", "4i", 0.3068, 0, 0.0979], ["O", "4i", 0.3264, 0, 0.4843]], "relaxed_in": "r²SCAN", "starting_structure": "a guess, made by putting other elements into another crystal's structure, and relaxing or resizing it with learned potentials", "slab": {"atoms": 84, "thickness_A": 12.1, "surface_cell": {"a": 12.63, "b": 13.34, "gamma": 70.0}}}, "ground_state": {"method": "r²SCAN", "program": "dft", "energy_above_hull_meV_per_atom": 7, "magnetic_order": "none"}, "notes_on_the_results": {"notes": ["The cut breaks 10.1 La–In (3.51 to 3.73 Å), 7.6 La–O (2.37 to 2.38 Å) and 5.1 La–La (3.73 to 3.78 Å) bonds per nm², for the two new faces together."]}, "run_times": {"this_property": ["The learned potential PET-OMat, first guess at the structure, which DFT may not use (14 atoms): 9 s on 4 vCPUs (Intel Xeon).", "The learned potential PET-OMat, screening and relaxations of candidate slabs, 3 runs (at most 112 atoms): from 36 s (1 face) to 5.6 min (16 faces) on 16 vCPUs, summing to 6.8 min.", "r²SCAN relaxation in a fixed cell, 4 runs (cell with vacuum): from 41 s (28 atoms, 27 k-points, 6 steps) to 2.0 min (84 atoms, 9 k-points, 6 steps) on 16 vCPUs (AMD EPYC), summing to 4.1 min.", "r²SCAN single point, 7 runs: from 37 s (14 atoms, 98 k-points, cell with vacuum) to 2.6 min (84 atoms, 25 k-points, cell with vacuum) on 16 vCPUs (AMD EPYC), summing to 8.3 min.", "Together these used 5.1 vCPU-hours.", "These runs were for 4 cuts of its faces together."]}}